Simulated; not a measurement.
{"formula": "C12H8ClNO2S2", "space_group": "P-1", "property": "orbital make-up of the electronic states", "method": {"name": "r²SCAN+rVV10, with Löwdin's projections of the states", "program": "our DFT code", "known_error": "In our tests on 61 crystals, our DFT code and VASP agreed within 0.05 eV on a centre and 1 point on a share nine times in ten, but another choice of orbitals often changes a share by 10 to 60% of itself, and typically moves a centre by 0.1 eV, or by 0.3 for an early metal's d and 0.7 for a metal's p."}, "notes": ["Our DFT code projects the states on free atoms' orbitals, made orthogonal by Löwdin's method, and our own script averages over energy, so counts and shares are approximate.", "A shell's centre is the mean energy of the middle 80% of its filled states, over all its element's atoms, and its marks are the means around their 10% and 90% points. Its count includes its share of the bonds, so a formally empty shell has one too.", "Energies are from the valence-band top, and states are counted down to −12 eV. A shell may have gaps between its marks, so its centre is a mean and needn't be a level. Weight in a distant band can pull a mark far out, and the centre too.", "The shares of the highest filled and the lowest empty state are means over any states that are degenerate with them. Those within 0.3 eV can differ, since a flatter band nearby can outweigh that state.", "The rest of the states lies in shells that aren't named, such as most elements' outer s, or in no orbital, as between the atoms."], "caution": "Some of these results are doubtful; see the notes after them.", "structure": {"cell": {"a": 6.868, "b": 7.743, "c": 11.32, "alpha": 81.56, "beta": 80.1, "gamma": 84.41}, "sites": [["C", "2i", 0.0136, 0.2128, 0.4052], ["C", "2i", 0.039, 0.2942, 0.6336], ["C", "2i", 0.1414, 0.6806, 0.4091], ["C", "2i", 0.1539, 0.721, 0.5237], ["C", "2i", 0.192, 0.1873, 0.4492], ["C", "2i", 0.2069, 0.2277, 0.5625], ["C", "2i", 0.229, 0.9055, 0.8813], ["C", "2i", 0.2394, 0.0597, 0.9264], ["C", "2i", 0.2411, 0.7461, 0.9564], ["C", "2i", 0.2605, 0.0529, 0.0473], ["C", "2i", 0.2674, 0.736, 0.078], ["C", "2i", 0.2746, 0.8947, 0.1212], ["H", "2i", 0.006, 0.1843, 0.3154], ["H", "2i", 0.0512, 0.3316, 0.7204], ["H", "2i", 0.2105, 0.9041, 0.7885], ["H", "2i", 0.231, 0.1846, 0.8697], ["H", "2i", 0.2687, 0.1727, 0.0845], ["H", "2i", 0.293, 0.6992, 0.5588], ["H", "2i", 0.2952, 0.8939, 0.2139], ["H", "2i", 0.3481, 0.2098, 0.5946], ["O", "2i", 0.2139, 0.5977, 0.7982], ["O", "2i", 0.2207, 0.4505, 0.9756], ["N", "2i", 0.2242, 0.5897, 0.906], ["S", "2i", 0.2888, 0.5324, 0.1723], ["S", "2i", 0.3664, 0.6002, 0.3251], ["Cl", "2i", 0.4026, 0.1096, 0.3578]], "relaxed_in": "r²SCAN+rVV10", "starting_structure": "a measured one from the Crystallography Open Database"}, "values": {"filled_shells": {"C 2p": {"electrons_per_atom": 2.8, "centre_eV": -5.1, "lower_mark_eV": -9.7, "upper_mark_eV": -1.4}, "H 1s": {"electrons_per_atom": 0.7, "centre_eV": -6.13, "lower_mark_eV": -10.2, "upper_mark_eV": -3.7}, "O 2p": {"electrons_per_atom": 4.4, "centre_eV": -4.22, "lower_mark_eV": -9.0, "upper_mark_eV": -1.9}, "N 2p": {"electrons_per_atom": 1.8, "centre_eV": -8.54, "lower_mark_eV": -9.2, "upper_mark_eV": -7.0}, "S 3p": {"electrons_per_atom": 3.8, "centre_eV": -3.25, "lower_mark_eV": -7.1, "upper_mark_eV": -0.4}, "Cl 3p": {"electrons_per_atom": 5.1, "centre_eV": -3.45, "lower_mark_eV": -6.8, "upper_mark_eV": -1.7}}, "shares_within_0.3_eV_of_the_valence_band_top_percent": {"C 2p": 48, "S 3p": 42, "Cl 3p": 6, "O 2p": 1, "the rest": 3}, "shares_within_0.3_eV_of_the_conduction_band_bottom_percent": {"O 2p": 40, "C 2p": 29, "N 2p": 25, "S 3p": 3, "the rest": 3}, "shares_of_the_highest_filled_state_percent": {"C 2p": 48, "S 3p": 44, "Cl 3p": 4, "O 2p": 1, "the rest": 3}, "shares_of_the_lowest_empty_state_percent": {"O 2p": 40, "C 2p": 29, "N 2p": 24, "S 3p": 3, "the rest": 3}}, "ground_state": {"method": "r²SCAN+rVV10", "program": "our DFT code", "energy_above_hull_meV_per_atom": 387, "magnetic_order": "none"}, "notes_on_the_results": {"notes": ["What a shell has below the lowest energy that is counted, as in the 2s bands of N, O and F, is left out, so its count can be short. That limit may run through a band here, so the marks and centres of H 1s may depend on it.", "The remaining notes are on the crystal's structure and ground state.", "In our tests on crystals of molecules, so narrow a gap in r²SCAN+rVV10 was typically 25 to 40% narrower than HSE06's, which may itself be too narrow."]}, "run_times": {"this_property": ["Our DFT code, r²SCAN+rVV10 single point with density of states (52 atoms, 48 k-points, 360-point k-mesh for the density of states): 2.3 min on 16 vCPUs (AMD EPYC)."]}}